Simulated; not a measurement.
{"film": "amorphous In–Ga–Zn oxide (In:Ga:Zn = 1:2:1)", "defect": "one added H", "method": "Plane-wave PAW DFT in VASP 6.6.1, with the potentials In_d, Ga_d_GW, Zn, O and H, at 450 eV, in a periodic amorphous cell of about 72 metal atoms, made self-consistent at the one k-point (¼, ¼, ¼). Each run begins with a rough one in PBEsol, which in a charged cell gives a BRMIX warning, as it starts from neutral atoms. Every run is a single point at a structure that r²SCAN relaxed in our DFT code, in a cell that a learned potential had quenched. A defect's structure is a minimum from a search about one site. It needn't be the lowest there, nor its charge the stable one. The cell has one defect for about 100 O, and a uniform background cancels any charge. Its O are matched to the perfect film's by the least movement, which also names any vacant site, and a distance from the defect is from the nearest of that site and its H. r²SCAN and LAK are meta-GGAs, and HSE06 is a screened hybrid. A shift is a core electron's binding energy, as XPS sees it, less its element's mean in the perfect cell. An initial-state shift has no hole, and is that of the depth of r²SCAN's 1s level, for the metals too. A shift with the hole comes from the cost in total energy of taking an electron from one atom's O 1s, In 3d, Ga 2p or Zn 2p shell and out of the cell, while the valence electrons relax, without spin, and the atoms and the other core electrons are held. That cost less the 1s level's depth is set against its mean over eight O, or two atoms of that metal, drawn at random from the perfect cell, and the difference is added to the initial-state shift. A defect's cell is aligned with the perfect one on the levels of the half of the atoms that lie furthest from the defect. The atoms described are any hydroxyl's O, the nearest metal to any H on metal and, where electrons are trapped, the nearby metal or pair of metals whose spheres gain most s electrons in r²SCAN. Beside an H, those must also match the metals that hold the electrons in our DFT code. If that leaves no O or no metal, the most changed one is added, which is that within 4 Å whose 1s level the defect moves most, up or down. In, Ga and Zn count as bonded to O within 2.65, 2.35 and 2.5 Å, and to H within 2.45, 2.2 and 2.25, and H to O within 1.3.", "film's_making": "The film is modelled by 8 cubic, periodic and stoichiometric cells of 171 atoms, with no surface and no hydrogen of their own. A learned potential cooled each from a melt, at 10 K/ps from 1,900 to 700 K, at no pressure. r²SCAN relaxed the cells to zero pressure, though a cube keeps a shear stress of about 1 GPa, and aged them: it put a vacancy (neutral, and +2) or a proton at each O, or a hydride beside each metal atom, relaxed, undid that and relaxed again, and kept any form that was over 0.04 eV lower with no O–O or metal–metal bond. A wider search can still find lower ones. A sputtered or ALD film isn't made so, and its structure may differ.", "known_errors": "An initial-state shift can have the wrong sign beside a defect: in our first 450 or so defects, r²SCAN's hole added 0.4 to 1.0 eV at a hydroxyl, and took 0.3 to 1.0 eV from a metal with trapped electrons, 0.2 ± 0.1 from a hydride's metal and 0.1 ± 0.2 from an O beside a vacancy. Beside a charged defect that was alone, with no free carriers, the shifts would be roughly 0.2 eV higher for each positive charge and lower for each negative one, which can be 100% of them, and that isn't added. The few drawn atoms leave the zero of the shifts with a hole unsure by about 0.04 eV, or 8% of a shift of 0.5 eV. In five defects' cells, a cutoff of 600 eV or four k-points moved r²SCAN's shifts by at most 0.01 eV, or 2% of their mean size. Between gases, such shifts were within about 5% of those of PySCF with all electrons, though each metal had only two or three gases. No larger cell was tried, and no second code has repeated a film.", "lab_check": "Against hydroxyls' measured O 1s shifts in eight crystalline hydroxides and oxyhydroxides, r²SCAN's were 14% (0.16 eV) off on average, mostly too small, which passes our bar of 25%. LAK's and HSE06's were 12% off. In amorphous InGaZnO₄, ZnGa₂O₄ and ZnAl₂O₄, seven separations of O 1s from a metal's line, less the same in that metal's own oxide, were 92% (0.23 eV) off in r²SCAN, which misses that bar, though the sources themselves scatter by 0.1 to 0.3 eV. The shifts of metal–metal bonds in GaSe and InSe had the right sign and were 33% too small, but are too few for a test. No shift at a vacancy or a hydride was checked.", "series": "XPS shifts: added H atoms in amorphous In–Ga–Zn oxide (In:Ga:Zn = 1:2:1)", "cell": {"name": "cell 2, site 80", "atoms_with_no_defect": "In18 Ga36 Zn18 O99", "side_Å": 12.88, "film's_density_g/cm³": 5.66}, "charge": "−1", "hydrogen_is": "a hydroxyl", "atoms_within_4_Å_of_the_defect_or_described_below,_by_their_numbers_in_this_cell,_xyz_in_Å": "H 171: 0.00 0.00 0.00; O 151: 0.42 -0.36 -0.84; O 110: -1.04 0.25 1.12; Ga 40: -0.29 0.84 -2.21; O 73: 0.45 2.45 0.42; In 10: -0.41 -2.33 -0.90; Ga 39: -0.26 0.20 2.77; O 87: -1.80 1.68 -1.41; Ga 30: -2.72 -0.53 1.00; In 0: -1.69 2.44 0.59; Zn 66: 2.66 0.82 -1.26; O 80: 1.37 1.05 2.69; O 88: 1.24 1.97 -2.21; O 165: -2.21 -2.33 0.28; O 143: 0.33 -3.51 0.77; O 131: 3.30 -0.98 -1.18; O 119: 0.18 -1.50 3.32; Ga 42: 1.45 2.75 1.91; Ga 29: 1.07 -2.76 2.23; O 109: 2.64 -1.91 1.90; O 112: -1.93 -2.27 -2.43; O 134: 1.19 -3.21 -1.91; O 96: -3.39 1.36 1.52; In 15: -1.55 -0.59 -3.98", "about_this_form": ["In r²SCAN this form's highest filled level lies over the conduction edge or within 0.3 eV of it, so in a larger cell the band may take its electrons.", "Its H is bonded as at charge +1, and metals nearby trap the two further electrons. Except in Ga-rich films with no In, such forms nearly always lie over their site's form at +1 in HSE06, even with the Fermi level at the conduction edge.", "The film doesn't go back once this defect is undone, so its changes include a lasting rearrangement."], "atoms": [{"line": "O 1s of atom 151", "is": "a hydroxyl's O", "neighbours_(and_how_many_O_each_metal_has)": "Ga at 1.95 Å (3 O), In at 2.14 Å (6 O); H at 1.008 Å", "from_the_defect_Å": 1.01, "in_the_perfect_film": "Ga at 1.79 Å (5 O), In at 2.07 Å (6 O), Zn at 2.15 Å (5 O)", "moved_from_there_Å": 0.56, "initial-state_shift_in_r²SCAN_eV": 0.41, "of_which_the_change_from_the_perfect_film_eV": 1.05, "shift_with_the_hole_eV": {"r²SCAN": 0.71, "LAK": 0.78, "HSE06": 0.67}}, {"line": "Ga 2p of atom 40", "is": "a metal with a share of the trapped electrons", "neighbours": "O at 1.90, 1.90 and 1.95 Å; nearest metal In at 2.60 Å", "from_the_defect_Å": 2.38, "in_the_perfect_film": "O at 1.79, 1.86, 1.88, 1.96 and 2.34 Å; nearest metal Zn at 2.83 Å", "moved_from_there_Å": 1.37, "s_electrons_gained_in_r²SCAN": 0.14, "initial-state_shift_in_r²SCAN_eV": -0.15, "of_which_the_change_from_the_perfect_film_eV": 0.14, "shift_with_the_hole_eV": {"r²SCAN": -0.91, "LAK": -0.99, "HSE06": -1.01}}, {"line": "In 3d of atom 15", "is": "a metal with a share of the trapped electrons", "neighbours": "O at 2.12, 2.14, 2.22, 2.31 and 2.52 Å; nearest metal Ga at 2.60 Å", "from_the_defect_Å": 4.31, "in_the_perfect_film": "O at 2.06, 2.08, 2.09, 2.21 and 2.37 Å; nearest metal Zn at 3.02 Å", "moved_from_there_Å": 0.15, "s_electrons_gained_in_r²SCAN": 0.08, "initial-state_shift_in_r²SCAN_eV": -0.35, "of_which_the_change_from_the_perfect_film_eV": -0.32, "shift_with_the_hole_eV": {"r²SCAN": -0.89, "LAK": -0.93, "HSE06": -1.03}}], "other_atoms_within_4_Å": {"columns": "the atom (and its neighbours), its distance from the defect in Å, its initial-state shift in r²SCAN, and the change in that from the perfect film, in eV", "rows": ["O 110 (InGa2, was InGa3) 1.55 0.03 0.08", "O 73 (In2Ga, was In2Ga2) 2.52 -0.66 -0.53", "In 10 (6 O) 2.53 -0.17 -0.13", "Ga 39 (4 O) 2.79 0.18 0.07", "O 87 (InGa2) 2.83 -0.26 -0.17", "Ga 30 (5 O) 2.95 -0.07 0.19", "In 0 (6 O) 3.02 -0.17 -0.03", "Zn 66 (4 O, was 5 O) 3.05 0.41 0.29", "O 80 (InGa2) 3.19 0.25 0.04", "O 88 (InGaZn2) 3.21 0.19 0.44", "O 165 (In2Ga2) 3.22 -0.14 0.13", "O 143 (In2GaZn) 3.61 -0.06 -0.10", "O 131 (InGaZn) 3.64 -0.35 0.17", "O 119 (InGa2) 3.64 0.15 0.14", "Ga 42 (4 O, was 5 O) 3.65 -0.10 -0.04", "Ga 29 (4 O) 3.71 -0.11 0.02", "O 109 (In2Ga) 3.78 -0.34 -0.01", "O 112 (In2GaZn) 3.85 0.04 -0.21", "O 134 (In2GaZn) 3.93 0.10 -0.04", "O 96 (In2Ga2) 3.96 -0.40 -0.04"]}, "initial-state_shifts_in_r²SCAN_of_the_cell's_98_O_other_than_a_hydroxyl's": {"mean_change_from_the_perfect_film_of_the_13_within_4_Å_eV": -0.01, "greatest_eV": {"here": 0.88, "at_the_same_sites_in_the_perfect_film": 0.82}, "number_over_+0.8_eV": {"here": 1, "at_the_same_sites_in_the_perfect_film": 1}}, "rough_addition_to_the_shifts_beside_the_defect_if_it_were_alone,_with_no_background_or_free_carriers,_as_a_point_charge_in_the_film's_calculated_static_permittivity_eV": -0.22, "mean_seconds_for_one_hole_on_16_vCPUs,_with_the_last_two_starting_from_r²SCAN's_orbitals": {"the start in PBEsol": 307, "r²SCAN": 496, "LAK": 641, "HSE06": 3180}, "run_times": ["r²SCAN ground state, with core levels and field gradients, in VASP, 2 runs (171 to 172 atoms): 553 to 745 s each on 16 vCPUs (AMD EPYC, Intel Xeon).", "single points with a core hole in r²SCAN, then LAK, then HSE06, in VASP, 3 runs (172 atoms): 4,471 to 4,864 s each on 16 vCPUs (AMD EPYC, Intel Xeon).", "LAK ground state, with core levels and field gradients, in VASP (172 atoms): 859 s on 16 vCPUs (AMD EPYC).", "HSE06 ground state, with core levels and field gradients, in VASP (172 atoms): 3,484 s on 16 vCPUs (AMD EPYC)."]}